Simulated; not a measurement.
{"formula": "KNH2SeO3", "space_group": "P2_1/c", "property": "orbital make-up of the electronic states", "method": {"name": "r²SCAN+rVV10, with Löwdin's projections of the states", "program": "our DFT code", "known_error": "In our tests on 61 crystals, our DFT code and VASP agreed within 0.05 eV on a centre and 1 point on a share nine times in ten, but another choice of orbitals often changes a share by 10 to 60% of itself, and typically moves a centre by 0.1 eV, or by 0.3 for an early metal's d and 0.7 for a metal's p."}, "notes": ["Our DFT code projects the states on free atoms' orbitals, made orthogonal by Löwdin's method, and our own script averages over energy, so counts and shares are approximate.", "A shell's centre is the mean energy of the middle 80% of its filled states, over all its element's atoms, and its marks are the means around their 10% and 90% points. Its count includes its share of the bonds, so a formally empty shell has one too.", "What a shell has below the lowest energy that is counted, as in the 2s bands of N, O and F, is left out, so its count can be short.", "Energies are from the valence-band top, and states are counted down to −12 eV, or −17 for K 3p. A shell may have gaps between its marks, so its centre is a mean and needn't be a level. Weight in a distant band can pull a mark far out, and the centre too.", "The shares of the highest filled and the lowest empty state are means over any states that are degenerate with them. Those within 0.3 eV can differ, since a flatter band nearby can outweigh that state.", "These states are calculated without spin–orbit coupling, which would split Se 4p.", "The remaining notes are on the crystal's structure and ground state.", "The gap in r²SCAN+rVV10 is typically 20 to 30% too narrow, by our tests."], "caution": "Some of these results are doubtful; see the notes after them.", "values": {"filled_shells": {"K 3p": {"electrons_per_atom": 6.0, "centre_eV": -10.59, "lower_mark_eV": -10.8, "upper_mark_eV": -10.3}, "N 2p": {"electrons_per_atom": 4.2, "centre_eV": -3.49, "lower_mark_eV": -7.2, "upper_mark_eV": -0.2}, "H 1s": {"electrons_per_atom": 0.5, "centre_eV": -6.18, "lower_mark_eV": -8.7, "upper_mark_eV": -3.4}, "Se 4p": {"electrons_per_atom": 1.5, "centre_eV": -5.05, "lower_mark_eV": -6.4, "upper_mark_eV": -3.6}, "O 2p": {"electrons_per_atom": 4.9, "centre_eV": -1.75, "lower_mark_eV": -5.3, "upper_mark_eV": -0.2}}, "shares_within_0.3_eV_of_the_valence_band_top_percent": {"O 2p": 75, "N 2p": 23, "the rest": 3}, "shares_within_0.3_eV_of_the_conduction_band_bottom_percent": {"O 2p": 22, "N 2p": 8, "H 1s": 5, "the rest": 66}, "shares_of_the_highest_filled_state_percent": {"O 2p": 69, "N 2p": 29, "the rest": 2}, "shares_of_the_lowest_empty_state_percent": {"O 2p": 19, "N 2p": 7, "H 1s": 5, "the rest": 69}}, "structure": {"cell": {"a": 7.827, "b": 7.229, "c": 7.454, "beta": 97.47}, "sites": [["K", "4e", 0.1522, 0.1283, 0.3897], ["N", "4e", 0.4342, 0.733, 0.9054], ["H", "4e", 0.4094, 0.6543, 0.7899], ["H", "4e", 0.4616, 0.1827, 0.1056], ["Se", "4e", 0.2532, 0.6133, 0.4076], ["O", "4e", 0.0857, 0.7479, 0.3998], ["O", "4e", 0.2346, 0.0361, 0.7419], ["O", "4e", 0.2958, -0.0018, 0.1007]], "relaxed_in": "r²SCAN+rVV10", "starting_structure": "a measured one from the Crystallography Open Database"}, "ground_state": {"method": "r²SCAN+rVV10", "program": "our DFT code", "energy_above_hull_meV_per_atom": 237, "magnetic_order": "none"}, "notes_on_the_results": {"notes": ["The highest energy at which K 3p holds most of the states is −10.41 eV, and the next band begins 0.60 eV above that.", "The rest of the states lies in shells that aren't named, such as most elements' outer s, or in no orbital, as between the atoms. At the conduction-band bottom it is so large that the named shells are a poor description. Most metals' empty p shells aren't projected on, so their neighbours' counts and shares take in part of that weight.", "The remaining notes are on the crystal's structure and ground state.", "Its volume ends 5% smaller than in the measured structure from which it began. The calculation leaves out thermal and zero-point expansion."]}, "run_times": {"this_property": ["Our DFT code, r²SCAN+rVV10 single point with density of states (32 atoms, 4×4×4 k-mesh, 448-point k-mesh for the density of states): 66 s on 16 vCPUs (AMD EPYC)."]}}